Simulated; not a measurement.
{"series": "Cr on Ge's site in different crystals", "what_changes": "the host, in order of its band gap", "about": "These values are gathered from the members' own records, and the series may have further members that aren't given here. A pair of members is compared in the methods that have both. The methods disagree on it if two put it in opposite orders, each by more than any stated margin, and it's otherwise too close to tell if one is within that margin. Signs are counted likewise. A percentage is null where the mean size is within the margin. Agreement between methods doesn't show that they're right.", "quantities": [{"quantity": "the donor level, at which it stops being positive, in eV below the conduction-band bottom", "methods_and_checks": ["Each member is one guest atom in a supercell at one k-point, corrected for the cell's size, and usually by a larger cell in r²SCAN, which in narrow gaps has four. With VASP its structures were searched for in PBEsol and relaxed in r²SCAN, with rVV10 where that is named. The hybrids HSE06 and DD-RSH-CAM, in our DFT code, start mainly from those and from each other's, and r²SCAN's levels are set against HSE06's band edges, so the three aren't independent. Spin–orbit coupling is left out. Where an element has several sites, members may be on different ones. A value that isn't settled is left out, and the members' own records have further doubts. On 104 measured levels r²SCAN was 14% of the gap off on average, which passed our mark. It missed on 3d metals on a site and in Ge. On 105 measured levels HSE06 was 13% of the gap off on average, which passed our mark. It missed on 3d metals on a site, on interstitials and in Ge. On 98 measured levels DD-RSH-CAM was 16% of the gap off on average, which passed our mark. It missed on 3d metals on a site, on interstitials, in Ge, on single acceptors, on interstitial hydrogen and on 3d metals. The tests of the method as it's run here weren't blind: the calculation, and our rules for which values count, were refined after results on those cases had been seen, though nothing was fitted to them. In earlier blind tests against measurement, all three passed our mark on hydrogen and missed it on single donors, and r²SCAN passed it on 3d metals and missed it on single acceptors. A level in the gap is never negative, so the tally of signs says nothing here."], "members": [{"member": "Ge (Fd-3m)", "note": "None is counted, though there may be one, in each method."}, {"member": "GeTe (R3m)", "note": "None was found in HSE06 and DD-RSH-CAM.", "r²SCAN+rVV10": 0.57}, {"member": "GeSi3 (P-4m2)", "note": "None was found in HSE06. None is counted, though there may be one, in r²SCAN. It isn't settled in DD-RSH-CAM."}, {"member": "GeSi (F-43m)", "note": "None was found in each method."}, {"member": "Ge4Se3S (P-1)", "note": "None was found in HSE06 and DD-RSH-CAM.", "r²SCAN+rVV10": 1.21}, {"member": "Ge4SeS3 (P-1)", "note": "It isn't settled in DD-RSH-CAM.", "r²SCAN+rVV10": 1.32, "HSE06": 1.6}, {"member": "GeSe2 (I-42d)", "r²SCAN+rVV10": 2.09, "HSE06": 2.43, "DD-RSH-CAM": 2.63}, {"member": "GeO2 (P3_121)", "r²SCAN": 2.9, "HSE06": 3.53, "DD-RSH-CAM": 6.04}], "agreement": {"margin": 0.05, "all methods": {"on_each_member's_sign": {"agree": 3, "disagree": 0}, "on_each_pair's_order": {"agree": 2, "disagree": 0}}, "HSE06 against r²SCAN+rVV10": {"on_each_member's_sign": {"agree": 2, "disagree": 0}, "on_each_pair's_order": {"agree": 1, "disagree": 0}, "mean_difference": 0.31, "mean_absolute_difference_as_percent_of_the_mean_size": 18.2, "mean_absolute_difference_in_changes_between_members_as_percent_of_their_mean_size": 7.8}}}, {"quantity": "the acceptor level, at which it turns negative, in eV above the valence-band top", "methods_and_checks": ["Each member is one guest atom in a supercell at one k-point, corrected for the cell's size, and usually by a larger cell in r²SCAN, which in narrow gaps has four. With VASP its structures were searched for in PBEsol and relaxed in r²SCAN, with rVV10 where that is named. The hybrids HSE06 and DD-RSH-CAM, in our DFT code, start mainly from those and from each other's, and r²SCAN's levels are set against HSE06's band edges, so the three aren't independent. Spin–orbit coupling is left out. Where an element has several sites, members may be on different ones. A value that isn't settled is left out, and the members' own records have further doubts. On 104 measured levels r²SCAN was 14% of the gap off on average, which passed our mark. It missed on 3d metals on a site and in Ge. On 105 measured levels HSE06 was 13% of the gap off on average, which passed our mark. It missed on 3d metals on a site, on interstitials and in Ge. On 98 measured levels DD-RSH-CAM was 16% of the gap off on average, which passed our mark. It missed on 3d metals on a site, on interstitials, in Ge, on single acceptors, on interstitial hydrogen and on 3d metals. The tests of the method as it's run here weren't blind: the calculation, and our rules for which values count, were refined after results on those cases had been seen, though nothing was fitted to them. In earlier blind tests against measurement, all three passed our mark on hydrogen and missed it on single donors, and r²SCAN passed it on 3d metals and missed it on single acceptors. A level in the gap is never negative, so the tally of signs says nothing here."], "members": [{"member": "Ge (Fd-3m)", "r²SCAN": 0.35, "HSE06": 0.26, "DD-RSH-CAM": 0.23}, {"member": "GeTe (R3m)", "r²SCAN+rVV10": 0.4, "HSE06": 0.44, "DD-RSH-CAM": 0.45}, {"member": "GeSi3 (P-4m2)", "r²SCAN": 0.85, "HSE06": 0.69, "DD-RSH-CAM": 0.6}, {"member": "GeSi (F-43m)", "r²SCAN": 0.77, "HSE06": 0.65, "DD-RSH-CAM": 0.61}, {"member": "Ge4Se3S (P-1)", "note": "None was found in DD-RSH-CAM.", "r²SCAN+rVV10": 1.14, "HSE06": 1.34}, {"member": "Ge4SeS3 (P-1)", "note": "It isn't settled in DD-RSH-CAM.", "r²SCAN+rVV10": 1.25, "HSE06": 1.46}, {"member": "GeSe2 (I-42d)", "r²SCAN+rVV10": 1.21, "HSE06": 0.92, "DD-RSH-CAM": 0.63}, {"member": "GeO2 (P3_121)", "r²SCAN": 4.96, "HSE06": 4.65, "DD-RSH-CAM": 5.57}], "agreement": {"margin": 0.05, "all methods": {"on_each_member's_sign": {"agree": 8, "disagree": 0}, "on_each_pair's_order": {"agree": 15, "disagree": 1, "too_close_to_tell": 4}}, "DD-RSH-CAM against HSE06": {"on_each_member's_sign": {"agree": 6, "disagree": 0}, "on_each_pair's_order": {"agree": 12, "disagree": 0, "too_close_to_tell": 3}, "mean_difference": 0.08, "mean_absolute_difference_as_percent_of_the_mean_size": 18.1, "mean_absolute_difference_in_changes_between_members_as_percent_of_their_mean_size": 27.1}, "r²SCAN against HSE06": {"on_each_member's_sign": {"agree": 4, "disagree": 0}, "on_each_pair's_order": {"agree": 5, "disagree": 0, "too_close_to_tell": 1}, "mean_difference": 0.17, "mean_absolute_difference_as_percent_of_the_mean_size": 10.9, "mean_absolute_difference_in_changes_between_members_as_percent_of_their_mean_size": 5.3}, "r²SCAN+rVV10 against HSE06": {"on_each_member's_sign": {"agree": 4, "disagree": 0}, "on_each_pair's_order": {"agree": 4, "disagree": 1, "too_close_to_tell": 1}, "mean_difference": -0.04, "mean_absolute_difference_as_percent_of_the_mean_size": 17.8, "mean_absolute_difference_in_changes_between_members_as_percent_of_their_mean_size": 47.7}}}, {"quantity": "formation energy from the elements at 0 K, with the Fermi level in mid-gap, in eV", "methods_and_checks": ["The guest comes from its element at 0 K, and any atom that it replaces returns to its own, so no compound limits their chemical potentials. The Fermi level is in the middle of HSE06's gap, and each method has its own lowest charge there. The elements have r²SCAN's structures and magnetic orders in each method, but for weak moments and moves worth under 0.05 eV, and any change that r²SCAN found in a larger supercell is added in each. Unless it's noted otherwise, the r²SCAN and rev-vdW-DF2 values are VASP's, shifted by our DFT code's difference from it on single points in r²SCAN. The HSE06 value comes from the same code and supercells as its levels, with no dispersion forces. The rev-vdW-DF2 value comes from single points in VASP on r²SCAN's structures and spins, at each charge within 0.5 eV of the lowest in r²SCAN. HSE06's and rev-vdW-DF2's formation energies haven't been checked against measurements."], "members": [{"member": "Ge (Fd-3m)", "note": "The charge in mid-gap is −1 in r²SCAN, −1 in HSE06, 0 in rev-vdW-DF2. HSE06's value rests on elemental Cr, and a hybrid is poorly suited to a magnetic metal.", "r²SCAN": 1.8, "HSE06": 1.91, "rev-vdW-DF2": 1.98}, {"member": "GeTe (R3m)", "note": "HSE06's value rests on elemental Cr, and a hybrid is poorly suited to a magnetic metal.", "r²SCAN+rVV10": -0.07, "HSE06": -0.5, "rev-vdW-DF2": 0.76}, {"member": "GeSi3 (P-4m2)", "note": "HSE06's value rests on elemental Cr, and a hybrid is poorly suited to a magnetic metal.", "r²SCAN": 2.28, "HSE06": 2.44, "rev-vdW-DF2": 2.33}, {"member": "GeSi (F-43m)", "note": "HSE06's value rests on elemental Cr, and a hybrid is poorly suited to a magnetic metal.", "r²SCAN": 2.27, "HSE06": 2.44, "rev-vdW-DF2": 2.3}, {"member": "Ge4Se3S (P-1)", "note": "HSE06's value rests on elemental Cr, and a hybrid is poorly suited to a magnetic metal.", "r²SCAN+rVV10": -0.32, "HSE06": -0.8, "rev-vdW-DF2": 0.56}, {"member": "Ge4SeS3 (P-1)", "note": "HSE06's value rests on elemental Cr, and a hybrid is poorly suited to a magnetic metal.", "r²SCAN+rVV10": -0.45, "HSE06": -0.92, "rev-vdW-DF2": 0.44}, {"member": "GeSe2 (I-42d)", "note": "The charge in mid-gap is 0 in r²SCAN+rVV10, −1 in HSE06, 0 in rev-vdW-DF2. HSE06's value rests on elemental Cr, and a hybrid is poorly suited to a magnetic metal.", "r²SCAN+rVV10": 0.08, "HSE06": 0.09, "rev-vdW-DF2": 0.18}, {"member": "GeO2 (P3_121)", "note": "The charge in mid-gap is 0 in r²SCAN, 0 in HSE06, +1 in rev-vdW-DF2. HSE06's value rests on elemental Cr, and a hybrid is poorly suited to a magnetic metal.", "r²SCAN": -0.29, "HSE06": 0.0, "rev-vdW-DF2": -0.59}], "agreement": {"margin": 0.1, "all methods": {"on_each_member's_sign": {"agree": 3, "disagree": 3, "too_close_to_tell": 2}, "on_each_pair's_order": {"agree": 20, "disagree": 6, "too_close_to_tell": 2}}, "rev-vdW-DF2 against HSE06": {"on_each_member's_sign": {"agree": 3, "disagree": 3, "too_close_to_tell": 2}, "on_each_pair's_order": {"agree": 20, "disagree": 6, "too_close_to_tell": 2}, "mean_difference": 0.413, "mean_absolute_difference_as_percent_of_the_mean_size": 54.7, "mean_absolute_difference_in_changes_between_members_as_percent_of_their_mean_size": 53.7}, "r²SCAN against HSE06": {"on_each_member's_sign": {"agree": 3, "disagree": 0, "too_close_to_tell": 1}, "on_each_pair's_order": {"agree": 5, "disagree": 0, "too_close_to_tell": 1}, "mean_difference": -0.182, "mean_absolute_difference_as_percent_of_the_mean_size": 10.8, "mean_absolute_difference_in_changes_between_members_as_percent_of_their_mean_size": 7.0}, "r²SCAN+rVV10 against HSE06": {"on_each_member's_sign": {"agree": 2, "disagree": 0, "too_close_to_tell": 2}, "on_each_pair's_order": {"agree": 6, "disagree": 0}, "mean_difference": 0.343, "mean_absolute_difference_as_percent_of_the_mean_size": 60.2, "mean_absolute_difference_in_changes_between_members_as_percent_of_their_mean_size": 45.3}}}]}